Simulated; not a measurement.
{"series": "A film of wurtzite Al₀.₆₇Sc₀.₃₃N (0001), 8 cation planes thick, at the polar bulk's lattice, between two like electrodes, with Ta in place of the metal of the electrode's first plane at the top face", "what_changes": "both electrodes", "about": "These values are gathered from the members' own records, and the series may have further members that aren't given here. A pair of members is compared in the methods that have both. The methods disagree on it if two put it in opposite orders, each by more than any stated margin, and it's otherwise too close to tell if one is within that margin. Signs are counted likewise. A percentage is null where the mean size is within the margin. Agreement between methods doesn't show that they're right.", "quantities": [{"quantity": "the electron barrier at the top electrode, with the polarisation pointing towards it, with HSE06's band edges, in eV", "methods_and_checks": ["Each is a shorted, periodic stack at 0 K, relaxed in r²SCAN+rVV10 in VASP from one domain, with interfaces that the learned potential PET-MAD proposed. The other methods are single points on that structure. The electrodes are strained onto the film, by amounts and in cells that can differ between members. An alloy is one ordered arrangement. A stack with an electrode of pure Fe, Co or Ni has collinear spin, and any other has no spin, even if it's magnetic. A barrier is the distance from the Fermi level to the film's band edge, extrapolated to its outermost cations along the straight line of the electrostatic potential at its middle's atoms, whose slope is the field. In a polar (001) fluorite that line is fitted with a tail from each face, which falls to 31% a plane, so its field is the one that the middle would have without the faces' distortions. The values with HSE06's edges are r²SCAN+rVV10's, moved by HSE06's shift of the edge in the film's bulk, so for one bulk their changes are r²SCAN+rVV10's own. These ideal interfaces miss our marks against measured ones, which are rough, oxidised and full of defects. Our 52 barriers with HSE06's edges are a mean of 0.6 eV (28%) off, counting three that we couldn't calculate as wholly wrong, and their changes between electrodes 0.47 eV (94%), with 71% of signs right. In GaN the Fermi level always came out too near the valence band, by up to 1.2 eV. In our own tests, HSE06 in the whole stack differed from its edges alone by a mean of 0.15 eV, and by up to 0.7 (25%). An electrode twice as thick moved two stacks' barriers by up to 0.07 eV (3%), and Quantum ESPRESSO matched VASP's PBEsol barriers to a mean of 0.01 eV (under 1%). Faces of nearly the same energy can have very different barriers, and the search can miss a lower one. Between HfO₂, Hf₀.₅Zr₀.₅O₂ and ZrO₂ on one electrode, beyond the usual shift between those films, 30% of the barriers differed by over 0.25 eV (14% of their mean), and the worst by 2.5 eV, which can reverse the change on switching. So such a difference may come from the face that was found, and not from the film or electrode."], "members": [{"member": "Mo(110)", "note": "Its cell has 83 Å², with an electrode strained by up to 4%. It has doubts on the k-mesh.", "HSE06's edges on r²SCAN+rVV10's line-up": 1.81}, {"member": "Pt(111)", "note": "Its cell has 28 Å², with an electrode strained by up to 2%. It has doubts on a distorted electrode.", "HSE06's edges on r²SCAN+rVV10's line-up": 2.16}, {"member": "Ti-ended TiN(111)", "note": "Its cell has 28 Å², with an electrode strained by up to 6%. It has doubts on a distorted electrode.", "HSE06's edges on r²SCAN+rVV10's line-up": 1.89}]}, {"quantity": "the electron barrier at the top electrode, with the polarisation pointing towards it, in eV", "methods_and_checks": ["Each is a shorted, periodic stack at 0 K, relaxed in r²SCAN+rVV10 in VASP from one domain, with interfaces that the learned potential PET-MAD proposed. The other methods are single points on that structure. The electrodes are strained onto the film, by amounts and in cells that can differ between members. An alloy is one ordered arrangement. A stack with an electrode of pure Fe, Co or Ni has collinear spin, and any other has no spin, even if it's magnetic. A barrier is the distance from the Fermi level to the film's band edge, extrapolated to its outermost cations along the straight line of the electrostatic potential at its middle's atoms, whose slope is the field. In a polar (001) fluorite that line is fitted with a tail from each face, which falls to 31% a plane, so its field is the one that the middle would have without the faces' distortions. These ideal interfaces miss our marks against measured ones, which are rough, oxidised and full of defects. Our 52 barriers with HSE06's edges are a mean of 0.6 eV (28%) off, counting three that we couldn't calculate as wholly wrong, and their changes between electrodes 0.47 eV (94%), with 71% of signs right. In GaN the Fermi level always came out too near the valence band, by up to 1.2 eV. In our own tests, HSE06 in the whole stack differed from its edges alone by a mean of 0.15 eV, and by up to 0.7 (25%). An electrode twice as thick moved two stacks' barriers by up to 0.07 eV (3%), and Quantum ESPRESSO matched VASP's PBEsol barriers to a mean of 0.01 eV (under 1%). Faces of nearly the same energy can have very different barriers, and the search can miss a lower one. Between HfO₂, Hf₀.₅Zr₀.₅O₂ and ZrO₂ on one electrode, beyond the usual shift between those films, 30% of the barriers differed by over 0.25 eV (14% of their mean), and the worst by 2.5 eV, which can reverse the change on switching. So such a difference may come from the face that was found, and not from the film or electrode."], "members": [{"member": "Mo(110)", "note": "Its cell has 83 Å², with an electrode strained by up to 4%. It has doubts on the k-mesh.", "r²SCAN+rVV10": 1.47, "PBEsol": 1.18, "LDA": 1.12, "RPBE": 1.3, "TASK": 1.85}, {"member": "Pt(111)", "note": "Its cell has 28 Å², with an electrode strained by up to 2%. It has doubts on a distorted electrode.", "r²SCAN+rVV10": 1.82, "PBEsol": 1.51, "LDA": 1.45, "RPBE": 1.63, "TASK": 2.2}, {"member": "Ti-ended TiN(111)", "note": "Its cell has 28 Å², with an electrode strained by up to 6%. It has doubts on a distorted electrode.", "r²SCAN+rVV10": 1.56, "PBEsol": 1.33, "LDA": 1.28, "RPBE": 1.43, "TASK": 1.87}], "agreement": {"margin": 0.05, "all methods": {"on_each_member's_sign": {"agree": 3, "disagree": 0}, "on_each_pair's_order": {"agree": 2, "disagree": 0, "too_close_to_tell": 1}}, "PBEsol against r²SCAN+rVV10": {"on_each_member's_sign": {"agree": 3, "disagree": 0}, "on_each_pair's_order": {"agree": 3, "disagree": 0}, "mean_difference": -0.277, "mean_absolute_difference_as_percent_of_the_mean_size": 17.1, "mean_absolute_difference_in_changes_between_members_as_percent_of_their_mean_size": 22.9}, "LDA against r²SCAN+rVV10": {"on_each_member's_sign": {"agree": 3, "disagree": 0}, "on_each_pair's_order": {"agree": 3, "disagree": 0}, "mean_difference": -0.333, "mean_absolute_difference_as_percent_of_the_mean_size": 20.6, "mean_absolute_difference_in_changes_between_members_as_percent_of_their_mean_size": 25.7}, "RPBE against r²SCAN+rVV10": {"on_each_member's_sign": {"agree": 3, "disagree": 0}, "on_each_pair's_order": {"agree": 3, "disagree": 0}, "mean_difference": -0.163, "mean_absolute_difference_as_percent_of_the_mean_size": 10.1, "mean_absolute_difference_in_changes_between_members_as_percent_of_their_mean_size": 17.1}, "TASK against r²SCAN+rVV10": {"on_each_member's_sign": {"agree": 3, "disagree": 0}, "on_each_pair's_order": {"agree": 2, "disagree": 0, "too_close_to_tell": 1}, "mean_difference": 0.357, "mean_absolute_difference_as_percent_of_the_mean_size": 22.1, "mean_absolute_difference_in_changes_between_members_as_percent_of_their_mean_size": 20.0}}}, {"quantity": "the electron barrier at the top electrode, with the polarisation pointing away from it, with HSE06's band edges, in eV", "methods_and_checks": ["Each is a shorted, periodic stack at 0 K, relaxed in r²SCAN+rVV10 in VASP from one domain, with interfaces that the learned potential PET-MAD proposed. The other methods are single points on that structure. The electrodes are strained onto the film, by amounts and in cells that can differ between members. An alloy is one ordered arrangement. A stack with an electrode of pure Fe, Co or Ni has collinear spin, and any other has no spin, even if it's magnetic. A barrier is the distance from the Fermi level to the film's band edge, extrapolated to its outermost cations along the straight line of the electrostatic potential at its middle's atoms, whose slope is the field. In a polar (001) fluorite that line is fitted with a tail from each face, which falls to 31% a plane, so its field is the one that the middle would have without the faces' distortions. The values with HSE06's edges are r²SCAN+rVV10's, moved by HSE06's shift of the edge in the film's bulk, so for one bulk their changes are r²SCAN+rVV10's own. These ideal interfaces miss our marks against measured ones, which are rough, oxidised and full of defects. Our 52 barriers with HSE06's edges are a mean of 0.6 eV (28%) off, counting three that we couldn't calculate as wholly wrong, and their changes between electrodes 0.47 eV (94%), with 71% of signs right. In GaN the Fermi level always came out too near the valence band, by up to 1.2 eV. In our own tests, HSE06 in the whole stack differed from its edges alone by a mean of 0.15 eV, and by up to 0.7 (25%). An electrode twice as thick moved two stacks' barriers by up to 0.07 eV (3%), and Quantum ESPRESSO matched VASP's PBEsol barriers to a mean of 0.01 eV (under 1%). Faces of nearly the same energy can have very different barriers, and the search can miss a lower one. Between HfO₂, Hf₀.₅Zr₀.₅O₂ and ZrO₂ on one electrode, beyond the usual shift between those films, 30% of the barriers differed by over 0.25 eV (14% of their mean), and the worst by 2.5 eV, which can reverse the change on switching. So such a difference may come from the face that was found, and not from the film or electrode."], "members": [{"member": "Mo(110)", "note": "Its cell has 83 Å², with an electrode strained by up to 4%. It has doubts on the k-mesh.", "HSE06's edges on r²SCAN+rVV10's line-up": 1.09}, {"member": "Pt(111)", "note": "Its cell has 28 Å², with an electrode strained by up to 2%. It has doubts on a distorted electrode.", "HSE06's edges on r²SCAN+rVV10's line-up": 1.14}, {"member": "Ti-ended TiN(111)", "note": "Its cell has 28 Å², with an electrode strained by up to 6%. It has doubts on a distorted electrode.", "HSE06's edges on r²SCAN+rVV10's line-up": 1.06}]}, {"quantity": "the electron barrier at the top electrode, with the polarisation pointing away from it, in eV", "methods_and_checks": ["Each is a shorted, periodic stack at 0 K, relaxed in r²SCAN+rVV10 in VASP from one domain, with interfaces that the learned potential PET-MAD proposed. The other methods are single points on that structure. The electrodes are strained onto the film, by amounts and in cells that can differ between members. An alloy is one ordered arrangement. A stack with an electrode of pure Fe, Co or Ni has collinear spin, and any other has no spin, even if it's magnetic. A barrier is the distance from the Fermi level to the film's band edge, extrapolated to its outermost cations along the straight line of the electrostatic potential at its middle's atoms, whose slope is the field. In a polar (001) fluorite that line is fitted with a tail from each face, which falls to 31% a plane, so its field is the one that the middle would have without the faces' distortions. These ideal interfaces miss our marks against measured ones, which are rough, oxidised and full of defects. Our 52 barriers with HSE06's edges are a mean of 0.6 eV (28%) off, counting three that we couldn't calculate as wholly wrong, and their changes between electrodes 0.47 eV (94%), with 71% of signs right. In GaN the Fermi level always came out too near the valence band, by up to 1.2 eV. In our own tests, HSE06 in the whole stack differed from its edges alone by a mean of 0.15 eV, and by up to 0.7 (25%). An electrode twice as thick moved two stacks' barriers by up to 0.07 eV (3%), and Quantum ESPRESSO matched VASP's PBEsol barriers to a mean of 0.01 eV (under 1%). Faces of nearly the same energy can have very different barriers, and the search can miss a lower one. Between HfO₂, Hf₀.₅Zr₀.₅O₂ and ZrO₂ on one electrode, beyond the usual shift between those films, 30% of the barriers differed by over 0.25 eV (14% of their mean), and the worst by 2.5 eV, which can reverse the change on switching. So such a difference may come from the face that was found, and not from the film or electrode."], "members": [{"member": "Mo(110)", "note": "Its cell has 83 Å², with an electrode strained by up to 4%. It has doubts on the k-mesh.", "r²SCAN+rVV10": 0.75, "PBEsol": 0.56, "LDA": 0.53, "RPBE": 0.64, "TASK": 1.03}, {"member": "Pt(111)", "note": "Its cell has 28 Å², with an electrode strained by up to 2%. It has doubts on a distorted electrode.", "r²SCAN+rVV10": 0.8, "PBEsol": 0.59, "LDA": 0.56, "RPBE": 0.68, "TASK": 1.11}, {"member": "Ti-ended TiN(111)", "note": "Its cell has 28 Å², with an electrode strained by up to 6%. It has doubts on a distorted electrode.", "r²SCAN+rVV10": 0.72, "PBEsol": 0.52, "LDA": 0.49, "RPBE": 0.6, "TASK": 1.01}], "agreement": {"margin": 0.05, "all methods": {"on_each_member's_sign": {"agree": 3, "disagree": 0}, "on_each_pair's_order": {"agree": 1, "disagree": 0, "too_close_to_tell": 2}}, "PBEsol against r²SCAN+rVV10": {"on_each_member's_sign": {"agree": 3, "disagree": 0}, "on_each_pair's_order": {"agree": 1, "disagree": 0, "too_close_to_tell": 2}, "mean_difference": -0.2, "mean_absolute_difference_as_percent_of_the_mean_size": 26.4, "mean_absolute_difference_in_changes_between_members_as_percent_of_their_mean_size": 25.0}, "LDA against r²SCAN+rVV10": {"on_each_member's_sign": {"agree": 3, "disagree": 0}, "on_each_pair's_order": {"agree": 1, "disagree": 0, "too_close_to_tell": 2}, "mean_difference": -0.23, "mean_absolute_difference_as_percent_of_the_mean_size": 30.4, "mean_absolute_difference_in_changes_between_members_as_percent_of_their_mean_size": 25.0}, "RPBE against r²SCAN+rVV10": {"on_each_member's_sign": {"agree": 3, "disagree": 0}, "on_each_pair's_order": {"agree": 1, "disagree": 0, "too_close_to_tell": 2}, "mean_difference": -0.117, "mean_absolute_difference_as_percent_of_the_mean_size": 15.4, "mean_absolute_difference_in_changes_between_members_as_percent_of_their_mean_size": 12.5}, "TASK against r²SCAN+rVV10": {"on_each_member's_sign": {"agree": 3, "disagree": 0}, "on_each_pair's_order": {"agree": 1, "disagree": 0, "too_close_to_tell": 2}, "mean_difference": 0.293, "mean_absolute_difference_as_percent_of_the_mean_size": 38.8, "mean_absolute_difference_in_changes_between_members_as_percent_of_their_mean_size": 37.5}}}, {"quantity": "the upward polarisation in the film's middle, as a share of the bulk's at the same strain, after relaxing from the upward state", "methods_and_checks": ["Each is a shorted, periodic stack at 0 K, relaxed in r²SCAN+rVV10 in VASP from one domain, with interfaces that the learned potential PET-MAD proposed. The other methods are single points on that structure. The electrodes are strained onto the film, by amounts and in cells that can differ between members. An alloy is one ordered arrangement. A stack with an electrode of pure Fe, Co or Ni has collinear spin, and any other has no spin, even if it's magnetic. The barriers' changes on switching also miss our mark. Eight are a mean of 0.7 eV (130%) from measured ones, which is worse than guessing no change. SrRuO₃'s screening length on BaTiO₃ is 2.1 and 3.4 times two measured ones. An electrode twice as thick moved two stacks' changes by 0.05 eV (14 and 10%). Faces of nearly the same energy can have very different barriers, and the search can miss a lower one. Between HfO₂, Hf₀.₅Zr₀.₅O₂ and ZrO₂ on one electrode, beyond the usual shift between those films, 30% of the barriers differed by over 0.25 eV (14% of their mean), and the worst by 2.5 eV, which can reverse the change on switching. So such a difference may come from the face that was found, and not from the film or electrode."], "members": [{"member": "Mo(110)", "note": "Its cell has 83 Å², with an electrode strained by up to 4%. It has doubts on the k-mesh.", "r²SCAN+rVV10": 1.03}, {"member": "Pt(111)", "note": "Its cell has 28 Å², with an electrode strained by up to 2%. It has doubts on a distorted electrode.", "r²SCAN+rVV10": 1.0}, {"member": "Ti-ended TiN(111)", "note": "Its cell has 28 Å², with an electrode strained by up to 6%. It has doubts on a distorted electrode.", "r²SCAN+rVV10": 1.05}]}, {"quantity": "the downward polarisation in the film's middle, as a share of the bulk's at the same strain, after relaxing from the downward state", "methods_and_checks": ["Each is a shorted, periodic stack at 0 K, relaxed in r²SCAN+rVV10 in VASP from one domain, with interfaces that the learned potential PET-MAD proposed. The other methods are single points on that structure. The electrodes are strained onto the film, by amounts and in cells that can differ between members. An alloy is one ordered arrangement. A stack with an electrode of pure Fe, Co or Ni has collinear spin, and any other has no spin, even if it's magnetic. The barriers' changes on switching also miss our mark. Eight are a mean of 0.7 eV (130%) from measured ones, which is worse than guessing no change. SrRuO₃'s screening length on BaTiO₃ is 2.1 and 3.4 times two measured ones. An electrode twice as thick moved two stacks' changes by 0.05 eV (14 and 10%). Faces of nearly the same energy can have very different barriers, and the search can miss a lower one. Between HfO₂, Hf₀.₅Zr₀.₅O₂ and ZrO₂ on one electrode, beyond the usual shift between those films, 30% of the barriers differed by over 0.25 eV (14% of their mean), and the worst by 2.5 eV, which can reverse the change on switching. So such a difference may come from the face that was found, and not from the film or electrode."], "members": [{"member": "Mo(110)", "note": "Its cell has 83 Å², with an electrode strained by up to 4%. It has doubts on the k-mesh.", "r²SCAN+rVV10": 1.04}, {"member": "Pt(111)", "note": "Its cell has 28 Å², with an electrode strained by up to 2%. It has doubts on a distorted electrode.", "r²SCAN+rVV10": 1.07}, {"member": "Ti-ended TiN(111)", "note": "Its cell has 28 Å², with an electrode strained by up to 6%. It has doubts on a distorted electrode.", "r²SCAN+rVV10": 1.06}]}, {"quantity": "the top electrode's electron barrier with the polarisation pointing away from it, less that with it pointing towards it, in eV", "methods_and_checks": ["Each is a shorted, periodic stack at 0 K, relaxed in r²SCAN+rVV10 in VASP from one domain, with interfaces that the learned potential PET-MAD proposed. The other methods are single points on that structure. The electrodes are strained onto the film, by amounts and in cells that can differ between members. An alloy is one ordered arrangement. A stack with an electrode of pure Fe, Co or Ni has collinear spin, and any other has no spin, even if it's magnetic. A barrier is the distance from the Fermi level to the film's band edge, extrapolated to its outermost cations along the straight line of the electrostatic potential at its middle's atoms, whose slope is the field. In a polar (001) fluorite that line is fitted with a tail from each face, which falls to 31% a plane, so its field is the one that the middle would have without the faces' distortions. A cubic electrode on a perovskite starts from one registry in both polarities, and otherwise each polarity has its own lowest interfaces. A change in their bonding can outweigh the imperfect screening, and reverse the sign. The barriers' changes on switching also miss our mark. Eight are a mean of 0.7 eV (130%) from measured ones, which is worse than guessing no change. SrRuO₃'s screening length on BaTiO₃ is 2.1 and 3.4 times two measured ones. An electrode twice as thick moved two stacks' changes by 0.05 eV (14 and 10%). Faces of nearly the same energy can have very different barriers, and the search can miss a lower one. Between HfO₂, Hf₀.₅Zr₀.₅O₂ and ZrO₂ on one electrode, beyond the usual shift between those films, 30% of the barriers differed by over 0.25 eV (14% of their mean), and the worst by 2.5 eV, which can reverse the change on switching. So such a difference may come from the face that was found, and not from the film or electrode."], "members": [{"member": "Mo(110)", "note": "Its cell has 83 Å², with an electrode strained by up to 4%. It has doubts on the k-mesh.", "r²SCAN+rVV10": -0.72, "PBEsol": -0.62, "LDA": -0.59, "RPBE": -0.66, "TASK": -0.82}, {"member": "Pt(111)", "note": "Its cell has 28 Å², with an electrode strained by up to 2%. It has doubts on a distorted electrode.", "r²SCAN+rVV10": -1.02, "PBEsol": -0.92, "LDA": -0.89, "RPBE": -0.95, "TASK": -1.09}, {"member": "Ti-ended TiN(111)", "note": "Its cell has 28 Å², with an electrode strained by up to 6%. It has doubts on a distorted electrode.", "r²SCAN+rVV10": -0.83, "PBEsol": -0.81, "LDA": -0.8, "RPBE": -0.83, "TASK": -0.87}], "agreement": {"margin": 0.05, "all methods": {"on_each_member's_sign": {"agree": 3, "disagree": 0}, "on_each_pair's_order": {"agree": 2, "disagree": 0, "too_close_to_tell": 1}}, "PBEsol against r²SCAN+rVV10": {"on_each_member's_sign": {"agree": 3, "disagree": 0}, "on_each_pair's_order": {"agree": 3, "disagree": 0}, "mean_difference": 0.0733, "mean_absolute_difference_as_percent_of_the_mean_size": 8.6, "mean_absolute_difference_in_changes_between_members_as_percent_of_their_mean_size": 26.7}, "LDA against r²SCAN+rVV10": {"on_each_member's_sign": {"agree": 3, "disagree": 0}, "on_each_pair's_order": {"agree": 3, "disagree": 0}, "mean_difference": 0.0967, "mean_absolute_difference_as_percent_of_the_mean_size": 11.3, "mean_absolute_difference_in_changes_between_members_as_percent_of_their_mean_size": 33.3}, "RPBE against r²SCAN+rVV10": {"on_each_member's_sign": {"agree": 3, "disagree": 0}, "on_each_pair's_order": {"agree": 3, "disagree": 0}, "mean_difference": 0.0433, "mean_absolute_difference_as_percent_of_the_mean_size": 5.1, "mean_absolute_difference_in_changes_between_members_as_percent_of_their_mean_size": 23.3}, "TASK against r²SCAN+rVV10": {"on_each_member's_sign": {"agree": 3, "disagree": 0}, "on_each_pair's_order": {"agree": 2, "disagree": 0, "too_close_to_tell": 1}, "mean_difference": -0.07, "mean_absolute_difference_as_percent_of_the_mean_size": 8.2, "mean_absolute_difference_in_changes_between_members_as_percent_of_their_mean_size": 20.0}}}, {"quantity": "the top electrode's effective screening length, in Å", "methods_and_checks": ["Each is a shorted, periodic stack at 0 K, relaxed in r²SCAN+rVV10 in VASP from one domain, with interfaces that the learned potential PET-MAD proposed. The other methods are single points on that structure. The electrodes are strained onto the film, by amounts and in cells that can differ between members. An alloy is one ordered arrangement. A stack with an electrode of pure Fe, Co or Ni has collinear spin, and any other has no spin, even if it's magnetic. A barrier is the distance from the Fermi level to the film's band edge, extrapolated to its outermost cations along the straight line of the electrostatic potential at its middle's atoms, whose slope is the field. In a polar (001) fluorite that line is fitted with a tail from each face, which falls to 31% a plane, so its field is the one that the middle would have without the faces' distortions. The effective screening length is ε₀ times the barrier's change on switching, over the displacement field's. A cubic electrode on a perovskite starts from one registry in both polarities, and otherwise each polarity has its own lowest interfaces. A change in their bonding can outweigh the imperfect screening, and reverse the sign. The barriers' changes on switching also miss our mark. Eight are a mean of 0.7 eV (130%) from measured ones, which is worse than guessing no change. SrRuO₃'s screening length on BaTiO₃ is 2.1 and 3.4 times two measured ones. An electrode twice as thick moved two stacks' changes by 0.05 eV (14 and 10%). Faces of nearly the same energy can have very different barriers, and the search can miss a lower one. Between HfO₂, Hf₀.₅Zr₀.₅O₂ and ZrO₂ on one electrode, beyond the usual shift between those films, 30% of the barriers differed by over 0.25 eV (14% of their mean), and the worst by 2.5 eV, which can reverse the change on switching. So such a difference may come from the face that was found, and not from the film or electrode."], "members": [{"member": "Mo(110)", "note": "Its cell has 83 Å², with an electrode strained by up to 4%. It has doubts on the k-mesh.", "r²SCAN+rVV10": -0.029}, {"member": "Pt(111)", "note": "Its cell has 28 Å², with an electrode strained by up to 2%. It has doubts on a distorted electrode.", "r²SCAN+rVV10": -0.04}, {"member": "Ti-ended TiN(111)", "note": "Its cell has 28 Å², with an electrode strained by up to 6%. It has doubts on a distorted electrode.", "r²SCAN+rVV10": -0.032}]}, {"quantity": "the built-in voltage, as the top's electron barrier less the bottom's at no displacement field, in V", "methods_and_checks": ["Each is a shorted, periodic stack at 0 K, relaxed in r²SCAN+rVV10 in VASP from one domain, with interfaces that the learned potential PET-MAD proposed. The other methods are single points on that structure. The electrodes are strained onto the film, by amounts and in cells that can differ between members. An alloy is one ordered arrangement. A stack with an electrode of pure Fe, Co or Ni has collinear spin, and any other has no spin, even if it's magnetic. A barrier is the distance from the Fermi level to the film's band edge, extrapolated to its outermost cations along the straight line of the electrostatic potential at its middle's atoms, whose slope is the field. In a polar (001) fluorite that line is fitted with a tail from each face, which falls to 31% a plane, so its field is the one that the middle would have without the faces' distortions. The four built-in voltages that we checked against measurements were a mean of 1.3 V (about 190%) off, and two had the wrong sign. Faces of nearly the same energy can have very different barriers, and the search can miss a lower one. Between HfO₂, Hf₀.₅Zr₀.₅O₂ and ZrO₂ on one electrode, beyond the usual shift between those films, 30% of the barriers differed by over 0.25 eV (14% of their mean), and the worst by 2.5 eV, which can reverse the change on switching. So such a difference may come from the face that was found, and not from the film or electrode."], "members": [{"member": "Mo(110)", "note": "Its cell has 83 Å², with an electrode strained by up to 4%. It has doubts on the k-mesh.", "r²SCAN+rVV10": -0.15, "PBEsol": -0.14, "LDA": -0.15, "RPBE": -0.14, "TASK": -0.16}, {"member": "Pt(111)", "note": "Its cell has 28 Å², with an electrode strained by up to 2%. It has doubts on a distorted electrode.", "r²SCAN+rVV10": -0.72, "PBEsol": -0.67, "LDA": -0.67, "RPBE": -0.66, "TASK": -0.86}, {"member": "Ti-ended TiN(111)", "note": "Its cell has 28 Å², with an electrode strained by up to 6%. It has doubts on a distorted electrode.", "r²SCAN+rVV10": -0.06, "PBEsol": -0.05, "LDA": -0.04, "RPBE": -0.05, "TASK": -0.05}], "agreement": {"margin": 0.05, "all methods": {"on_each_member's_sign": {"agree": 2, "disagree": 0, "too_close_to_tell": 1}, "on_each_pair's_order": {"agree": 3, "disagree": 0}}, "PBEsol against r²SCAN+rVV10": {"on_each_member's_sign": {"agree": 2, "disagree": 0, "too_close_to_tell": 1}, "on_each_pair's_order": {"agree": 3, "disagree": 0}, "mean_difference": 0.0233, "mean_absolute_difference_as_percent_of_the_mean_size": 7.5, "mean_absolute_difference_in_changes_between_members_as_percent_of_their_mean_size": 6.1}, "LDA against r²SCAN+rVV10": {"on_each_member's_sign": {"agree": 2, "disagree": 0, "too_close_to_tell": 1}, "on_each_pair's_order": {"agree": 3, "disagree": 0}, "mean_difference": 0.0233, "mean_absolute_difference_as_percent_of_the_mean_size": 7.5, "mean_absolute_difference_in_changes_between_members_as_percent_of_their_mean_size": 7.6}, "RPBE against r²SCAN+rVV10": {"on_each_member's_sign": {"agree": 2, "disagree": 0, "too_close_to_tell": 1}, "on_each_pair's_order": {"agree": 3, "disagree": 0}, "mean_difference": 0.0267, "mean_absolute_difference_as_percent_of_the_mean_size": 8.6, "mean_absolute_difference_in_changes_between_members_as_percent_of_their_mean_size": 7.6}, "TASK against r²SCAN+rVV10": {"on_each_member's_sign": {"agree": 2, "disagree": 0, "too_close_to_tell": 1}, "on_each_pair's_order": {"agree": 3, "disagree": 0}, "mean_difference": -0.0467, "mean_absolute_difference_as_percent_of_the_mean_size": 17.2, "mean_absolute_difference_in_changes_between_members_as_percent_of_their_mean_size": 22.7}}}, {"quantity": "the energy polarised upwards less downwards, in J/m²", "methods_and_checks": ["Each is a shorted, periodic stack at 0 K, relaxed in r²SCAN+rVV10 in VASP from one domain, with interfaces that the learned potential PET-MAD proposed. The other methods are single points on that structure. The electrodes are strained onto the film, by amounts and in cells that can differ between members. An alloy is one ordered arrangement. A stack with an electrode of pure Fe, Co or Ni has collinear spin, and any other has no spin, even if it's magnetic. These energies have no measured values to be checked against. Faces of nearly the same energy can have very different barriers, and the search can miss a lower one. Between HfO₂, Hf₀.₅Zr₀.₅O₂ and ZrO₂ on one electrode, beyond the usual shift between those films, 30% of the barriers differed by over 0.25 eV (14% of their mean), and the worst by 2.5 eV, which can reverse the change on switching. So such a difference may come from the face that was found, and not from the film or electrode."], "members": [{"member": "Mo(110)", "note": "Its cell has 83 Å², with an electrode strained by up to 4%. It has doubts on the k-mesh.", "r²SCAN+rVV10": 0.23, "PBEsol": 0.18, "LDA": 0.18, "RPBE": 0.19}, {"member": "Pt(111)", "note": "Its cell has 28 Å², with an electrode strained by up to 2%. It has doubts on a distorted electrode.", "r²SCAN+rVV10": 2.34, "PBEsol": 2.4, "LDA": 2.46, "RPBE": 2.24}, {"member": "Ti-ended TiN(111)", "note": "Its cell has 28 Å², with an electrode strained by up to 6%. It has doubts on a distorted electrode.", "r²SCAN+rVV10": -0.83, "PBEsol": -0.76, "LDA": -0.82, "RPBE": -0.71}], "agreement": {"margin": 0.03, "all methods": {"on_each_member's_sign": {"agree": 3, "disagree": 0}, "on_each_pair's_order": {"agree": 3, "disagree": 0}}, "PBEsol against r²SCAN+rVV10": {"on_each_member's_sign": {"agree": 3, "disagree": 0}, "on_each_pair's_order": {"agree": 3, "disagree": 0}, "mean_difference": 0.0267, "mean_absolute_difference_as_percent_of_the_mean_size": 5.3, "mean_absolute_difference_in_changes_between_members_as_percent_of_their_mean_size": 3.8}, "LDA against r²SCAN+rVV10": {"on_each_member's_sign": {"agree": 3, "disagree": 0}, "on_each_pair's_order": {"agree": 3, "disagree": 0}, "mean_difference": 0.0267, "mean_absolute_difference_as_percent_of_the_mean_size": 5.3, "mean_absolute_difference_in_changes_between_members_as_percent_of_their_mean_size": 5.4}, "RPBE against r²SCAN+rVV10": {"on_each_member's_sign": {"agree": 3, "disagree": 0}, "on_each_pair's_order": {"agree": 3, "disagree": 0}, "mean_difference": -0.00667, "mean_absolute_difference_as_percent_of_the_mean_size": 7.6, "mean_absolute_difference_in_changes_between_members_as_percent_of_their_mean_size": 6.9}}}]}